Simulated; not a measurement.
{"formula": "Li2MnP4O12", "space_group": "Pnma", "property": "Bader charges", "method": {"name": "r²SCAN+U (U = 1.7 eV on Mn), with Bader's analysis of the density", "program": "our DFT code", "known_error": "In our tests on over 100 crystals, our DFT code's and VASP's mean charges of an element differed by 0.01 e in the median, and by about 0.3 e at most, in perchlorates, where our DFT code's match a calculation with all the electrons."}, "notes": ["Sites are numbered by element in the order of the structure's list, and are given only where an element's atoms differ by 0.05 e or more.", "A Bader charge is not an oxidation state: in a salt it's usually smaller, and in an alloy it also counts how the atoms share the space.", "Our own script averages the atoms' charges, and gives any maximum of the density on a bond between two like atoms of a non-metal or metalloid to those atoms.", "The remaining notes are on the crystal's structure and ground state.", "In our tests on oxides of divalent Mn or Ni, the gap in r²SCAN with a U was mostly too narrow, by up to 1.8 eV.", "r²SCAN+U can choose the wrong magnetic order, or give one to a crystal that really has none."], "structure": {"cell": {"a": 9.438, "b": 9.31, "c": 10.093}, "sites": [["Li", "8d", 0.0057, 0.1013, 0.1741], ["Mn", "4c", 0.0121, 0.25, 0.8044], ["P", "4c", 0.2272, 0.25, 0.5154], ["P", "4c", 0.3057, 0.25, 0.1059], ["P", "8d", 0.2081, 0.5367, 0.3877], ["O", "4c", 0.1446, 0.25, 0.6394], ["O", "4c", 0.1495, 0.25, 0.1253], ["O", "4c", 0.3855, 0.25, 0.52], ["O", "4c", 0.4012, 0.25, 0.2228], ["O", "8d", 0.1166, 0.5707, 0.2711], ["O", "8d", 0.135, 0.0587, 0.8781], ["O", "8d", 0.1477, 0.6162, 0.5161], ["O", "8d", 0.1722, 0.1241, 0.4217]], "relaxed_in": "r²SCAN+U (U = 1.7 eV on Mn)", "starting_structure": "a measured one from the Crystallography Open Database"}, "values": {"mean_charges_e": {"Li": 0.92, "Mn": 1.65, "P": 3.88, "O": -1.59}, "charges_of_unlike_sites_e": {"O1": -1.55, "O2": -1.59, "O3": -1.56, "O4": -1.58, "O5": -1.57, "O6": -1.58, "O7": -1.61, "O8": -1.62}, "mean_basin_volumes_Å3": {"Li": 3.5, "Mn": 10.1, "P": 2.9, "O": 16.1}}, "ground_state": {"method": "r²SCAN+U", "program": "our DFT code", "energy_above_hull_meV_per_atom": 10, "magnetic_order": "antiferromagnetic"}, "run_times": {"this_property": ["Our DFT code, r²SCAN+U single point with Bader charges (76 atoms, 54 k-points, spin-polarised): 5.3 min on 16 vCPUs (AMD EPYC)."]}}